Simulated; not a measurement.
{"formula": "PtCu15Au4", "space_group": "P4/mmm", "property": "Bader charges", "method": {"name": "r²SCAN, with Bader's analysis of the density", "program": "our DFT code", "known_error": "In our tests on over 100 crystals, our DFT code's and VASP's mean charges of an element differed by 0.01 e in the median, and by about 0.3 e at most, in perchlorates, where our DFT code's match a calculation with all the electrons."}, "notes": ["A Bader charge is not an oxidation state: in a salt it's usually smaller, and in an alloy it also counts how the atoms share the space.", "Our own script averages the atoms' charges, and gives any maximum of the density on a bond between two like atoms of a non-metal or metalloid to those atoms.", "Electrons between the atoms, as in an electride, count as an atom's unless the density has a maximum there.", "The values leave out spin–orbit coupling."], "structure": {"cell": {"a": 3.729, "c": 18.551}, "sites": [["Pt", "1a", 0, 0, 0], ["Cu", "1c", 0.5, 0.5, 0], ["Cu", "2e", 0, 0.5, 0.5], ["Cu", "2h", 0.5, 0.5, 0.1977], ["Cu", "2h", 0.5, 0.5, 0.3992], ["Cu", "4i", 0, 0.5, 0.0971], ["Cu", "4i", 0, 0.5, 0.2985], ["Au", "2g", 0, 0, 0.1979], ["Au", "2g", 0, 0, 0.3993]], "relaxed_in": "r²SCAN", "starting_structure": "a calculated one from the Alexandria database"}, "values": {"mean_charges_e": {"Pt": -0.7, "Cu": 0.2, "Au": -0.58}, "mean_basin_volumes_Å3": {"Pt": 17.8, "Cu": 11.2, "Au": 18.0}}, "ground_state": {"method": "r²SCAN", "program": "our DFT code", "energy_above_hull_meV_per_atom": 1, "magnetic_order": "none"}, "run_times": {"this_property": ["Our DFT code, r²SCAN single point with Bader charges (20 atoms, 900 k-points): 50 s on 16 vCPUs (Intel Xeon)."]}}